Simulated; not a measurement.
{"material": "amorphous Al₇₀Zr₁₉Hf₁₁ oxide", "family": "amorphous high-κ oxides", "design": {"base": "Al", "second": "Zr", "second_percent": 19, "third": "Hf", "third_percent": 11, "fourth": null, "fourth_percent": 0, "nitrogen": 0}, "nominal_atomic_percent": {"Al": 26.42, "Hf": 4.15, "O": 62.26, "Zr": 7.17}, "method": "One cell of this glass, which learned potentials quenched from the melt and DFT then relaxed. One cell's values scatter about the glass's. Springs kept the hot anions from pairing. So fast a quench leaves more disorder than a real glass has, and the composition may really crystallise or unmix. VASP then calculated the cells in r²SCAN+rVV10 at one k-point, without spin. A cell counts as relaxed if no force is over 0.15 eV/Å. A learned potential proposes how the ions follow a strain or a field, and directions in which it slides are pinned. That can leave one cell's modulus a fifth too high. The moduli are Voigt's averages, an upper bound. Neighbours are counted within 1.32 times the cation's usual distance to its three nearest anions, and their means are over the cations. The mean bond length averages each kind of bond's median. The formation energy is from the elements' crystals and molecules, whose runs had their own cutoff and k-meshes, with no correction. The electrons' responses are plain r²SCAN's. The spectrum is of independent electrons on a finer mesh, with the empty bands raised by HSE06's shift. Tauc's line is fitted where α is 30,000 to 200,000 per cm, and no gap is given where it ends well below the cells' lowest transitions. The index is at 633 nm, from ε∞ in a finite field, with that spectrum's dispersion.", "check_against_measurements": {"summary": "Against measurements on dense films and bulk glasses of oxides and oxynitrides, this method's mean error, and its root-mean-square error in a change, were: density 1% low and 5% (45 cases); Young's modulus 18% low and 21% (29 cases); index 1% high and 3% (34 cases); dielectric constant κ 3% low and 37% (76 cases); Tauc gap 13% low and 23% (31 cases, and 1 with no value). Over amorphous materials of all sorts, they were 1% high and 2% for 50 bond lengths, and 1% high and 13% for 53 coordination numbers. No formation energy or thermal conductivity was compared.", "properties": {"density": {"bar": "met", "least_change_taken_as_resolved": "12%"}, "Young's modulus": {"bar": "missed, with an error in a change of 21% (23% among films), against a bar of 11% and 64% for predicting no change", "least_change_taken_as_resolved": "26%"}, "refractive index": {"bar": "missed, with an error in a change of 4.1% among films, against a bar of 3.5% and 19% for predicting no change", "least_change_taken_as_resolved": "7%"}, "dielectric constant κ": {"bar": "missed, with an error in a change of 37% (45% among films), against a bar of 15% and 90% for predicting no change", "least_change_taken_as_resolved": "57%"}, "Tauc gap": {"bar": "missed, with an error in a change of 23%, against a bar of 9% and 39% for predicting no change", "least_change_taken_as_resolved": "26%"}, "mean bond length": {"bar": "missed, with an error in a change of 2.7% among films, against a bar of 2% and 22% for predicting no change", "least_change_taken_as_resolved": "4%"}, "mean coordination number": {"bar": "missed, with an error in a change of 13% (15% among films), against a bar of 10% and 69% for predicting no change", "least_change_taken_as_resolved": "17%"}}}, "atoms_in_the_cell": {"Al": 26, "Hf": 4, "O": 61, "Zr": 7}, "density_g_per_cm3": 4.634, "youngs_modulus_gpa": 161.761, "mean_coordination": 5.189, "mean_bond_length_angstrom": 1.921, "formation_energy_ev_per_atom": -3.38, "static_dielectric_constant": 13.423, "refractive_index": 1.857, "tauc_gap_ev": 5.723, "bulk_modulus_gpa": 127.694, "shear_modulus_gpa": 62.753, "electronic_dielectric_constant": 3.375, "hse06_gap_between_levels_at_gamma_ev": 5.529, "failures": [], "structure_from_the_learned_potential": {"cubic_cell_side_angstrom": 10.291, "positions_angstrom": {"Al": [[4.644, 5.635, 3.341], [4.957, 4.334, 5.972], [8.254, 6.963, 8.599], [1.79, 1.561, 8.081], [9.612, 6.221, 5.909], [6.888, 4.06, 7.837], [0.049, 3.575, 6.54], [6.209, 2.522, 10.135], [2.782, 2.955, 0.462], [0.61, 7.74, 10.042], [7.121, 1.934, 5.184], [8.673, 1.281, 7.714], [8.21, 4.655, 4.049], [0.12, 1.27, 0.113], [0.801, 4.477, 2.85], [2.254, 5.721, 0.978], [6.561, 5.254, 1.306], [8.771, 8.971, 1.181], [8.945, 3.822, 9.552], [6.393, 6.812, 6.095], [4.847, 5.477, 9.115], [1.737, 9.267, 5.259], [10.02, 9.018, 7.587], [9.86, 0.874, 4.943], [0.491, 7.61, 2.927], [4.274, 0.576, 9.78]], "Hf": [[7.286, 7.595, 3.302], [2.312, 10.179, 2.197], [2.462, 2.299, 4.702], [2.274, 5.952, 5.312]], "O": [[2.521, 7.911, 6.086], [5.598, 3.803, 9.041], [4.097, 9.147, 3.026], [3.653, 9.882, 0.779], [0.795, 8.714, 1.206], [3.338, 1.527, 2.964], [1.506, 8.892, 3.599], [0.023, 3.822, 8.342], [9.73, 2.83, 0.525], [1.574, 2.436, 6.558], [5.747, 1.104, 4.315], [2.306, 2.902, 9.055], [0.167, 1.044, 8.634], [1.12, 6.067, 9.809], [7.011, 8.738, 1.553], [2.017, 3.989, 1.668], [1.715, 1.343, 0.82], [0.847, 5.39, 6.699], [7.922, 6.438, 5.088], [4.795, 9.234, 6.783], [9.373, 2.016, 6.239], [4.254, 3.355, 4.559], [6.272, 8.307, 4.928], [9.461, 7.351, 7.298], [8.122, 5.213, 8.656], [5.932, 0.948, 9.242], [9.113, 4.485, 5.63], [3.384, 4.779, 10.091], [0.409, 6.753, 4.601], [7.169, 0.776, 6.599], [8.416, 1.058, 3.992], [4.387, 2.182, 0.538], [9.135, 8.255, 2.809], [2.941, 0.272, 5.376], [0.899, 1.243, 3.869], [7.913, 2.633, 8.616], [0.187, 9.773, 6.001], [5.52, 6.91, 2.542], [0.776, 6.09, 2.081], [6.623, 1.722, 1.521], [3.3, 4.691, 6.636], [5.884, 6.319, 0.024], [5.298, 5.789, 4.966], [1.449, 4.061, 4.459], [6.416, 3.287, 6.281], [6.941, 7.694, 7.639], [8.563, 9.831, 8.21], [3.067, 0.41, 8.459], [5.195, 4.403, 2.172], [1.174, 8.627, 8.583], [4.938, 8.908, 9.287], [7.703, 5.713, 2.632], [9.179, 0.408, 1.063], [2.987, 5.984, 3.495], [9.061, 7.792, 10.024], [9.481, 3.826, 3.027], [7.129, 3.222, 3.777], [3.559, 6.601, 8.39], [3.203, 7.195, 0.966], [7.468, 3.862, 0.603], [5.808, 5.485, 7.305]], "Zr": [[8.463, 2.223, 2.178], [6.43, 9.682, 7.922], [4.856, 8.175, 1.051], [4.793, 9.74, 4.751], [3.283, 8.513, 8.022], [5.152, 2.434, 2.783], [1.971, 4.823, 8.399]]}}, "structure_relaxed_by_dft": {"cubic_cell_side_angstrom": 10.278, "positions_angstrom": {"Al": [[4.629, 5.626, 3.336], [4.947, 4.334, 5.968], [8.243, 6.946, 8.597], [1.788, 1.552, 8.067], [9.599, 6.206, 5.9], [6.882, 4.05, 7.822], [0.051, 3.562, 6.524], [6.205, 2.517, 10.118], [2.782, 2.959, 0.46], [0.616, 7.726, 10.042], [7.107, 1.928, 5.17], [8.66, 1.275, 7.703], [8.2, 4.65, 4.042], [0.125, 1.267, 0.115], [0.798, 4.483, 2.843], [2.259, 5.716, 0.981], [6.565, 5.244, 1.301], [8.76, 8.963, 1.18], [8.941, 3.813, 9.536], [6.377, 6.813, 6.095], [4.843, 5.465, 9.109], [1.741, 9.253, 5.262], [10.006, 8.998, 7.575], [9.846, 0.868, 4.928], [0.49, 7.609, 2.926], [4.274, 0.577, 9.767]], "Hf": [[7.275, 7.587, 3.303], [2.302, 10.164, 2.197], [2.461, 2.3, 4.689], [2.28, 5.936, 5.295]], "O": [[2.516, 7.891, 6.081], [5.592, 3.798, 9.03], [4.082, 9.125, 3.042], [3.68, 9.893, 0.803], [0.791, 8.719, 1.207], [3.334, 1.528, 2.964], [1.508, 8.877, 3.605], [0.025, 3.816, 8.322], [9.726, 2.829, 0.522], [1.568, 2.422, 6.544], [5.733, 1.116, 4.304], [2.304, 2.89, 9.042], [0.163, 1.043, 8.622], [1.124, 6.058, 9.796], [7.002, 8.719, 1.538], [2.003, 3.982, 1.663], [1.717, 1.341, 0.824], [0.849, 5.38, 6.677], [7.901, 6.422, 5.081], [4.783, 9.196, 6.777], [9.36, 2.004, 6.229], [4.243, 3.378, 4.543], [6.276, 8.31, 4.934], [9.444, 7.333, 7.288], [8.114, 5.198, 8.645], [5.928, 0.954, 9.22], [9.093, 4.473, 5.624], [3.382, 4.765, 10.086], [0.409, 6.733, 4.586], [7.154, 0.772, 6.585], [8.397, 1.057, 3.987], [4.382, 2.182, 0.538], [9.122, 8.255, 2.81], [2.933, 0.278, 5.384], [0.895, 1.246, 3.849], [7.904, 2.629, 8.604], [0.185, 9.754, 5.991], [5.507, 6.912, 2.559], [0.765, 6.094, 2.066], [6.616, 1.714, 1.512], [3.291, 4.665, 6.632], [5.887, 6.311, 0.029], [5.248, 5.812, 4.974], [1.441, 4.056, 4.453], [6.399, 3.275, 6.268], [6.935, 7.677, 7.638], [8.551, 9.81, 8.199], [3.062, 0.403, 8.453], [5.197, 4.411, 2.167], [1.166, 8.607, 8.575], [4.931, 8.906, 9.278], [7.696, 5.71, 2.627], [9.163, 0.413, 1.059], [2.963, 5.967, 3.457], [9.053, 7.779, 10.014], [9.47, 3.829, 3.022], [7.116, 3.222, 3.768], [3.569, 6.578, 8.37], [3.19, 7.2, 0.937], [7.467, 3.85, 0.609], [5.808, 5.473, 7.292]], "Zr": [[8.459, 2.222, 2.166], [6.422, 9.663, 7.913], [4.857, 8.173, 1.059], [4.787, 9.734, 4.756], [3.279, 8.489, 8.025], [5.144, 2.434, 2.768], [1.967, 4.808, 8.384]]}}, "run_times": ["melt and quench on the learned potential PET-MAD-S 1.6 (with VASP's single points, to correct its pressure), 6 runs (98 atoms): 5,560 to 5,667 s each on 4 vCPUs (AMD EPYC).", "r²SCAN+rVV10 relaxation in VASP, 6 runs (98 atoms): 228 to 361 s each on 16 vCPUs (AMD EPYC, Intel Xeon).", "r²SCAN response to a field in VASP, 4 runs (98 atoms): 559 to 1,671 s each on 16 vCPUs (AMD EPYC, Intel Xeon).", "r²SCAN+rVV10 force constants in VASP, 4 runs (98 atoms): 537 to 869 s each on 16 vCPUs (AMD EPYC).", "r²SCAN+rVV10 elastic constants in VASP, 6 runs (98 atoms): 553 to 1,082 s each on 16 vCPUs (AMD EPYC, Intel Xeon).", "HSE06 levels in VASP, 4 runs (98 atoms): 124 to 210 s each on 16 vCPUs (AMD EPYC, Intel Xeon).", "r²SCAN optical spectrum in VASP, 4 runs (98 atoms): 422 to 878 s each on 16 vCPUs (AMD EPYC, Intel Xeon)."]}